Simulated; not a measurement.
{"formula": "Y2Rh2Sb", "space_group": "Immm", "property": "relaxed structure and formation energy", "method": {"name": "r²SCAN", "program": "dft", "known_error": "On compounds other than oxides and halides in our tests, it missed measured formation enthalpies by 0.06 eV per atom and volumes by 1.6% on average. Its competing phases and elements may have used any of our builds. Put on one zero, their energies agreed within 0.13 meV per atom in nine of ten, but about one magnetic run in fifty ended in another state."}, "notes": ["A learned potential took the relaxation's first steps, and DFT finished it. No distortion of lower symmetry was looked for, except any that an order of spins or orbitals brings, so the crystal may be unstable against one.", "The values with spin–orbit coupling rest on a further run, with no atom moved. All the others leave it out.", "The hull is built from a list of measured and predicted phases of these elements, in the same method. Most of those were relaxed by a learned potential and then loosely by DFT, which in a few left the potential's cell as it was.", "In our tests the cohesive energies of 22 transition metals missed by 0.4 eV per atom on average, and a compound carries its elements' errors in proportion.", "The states at the Fermi level are averaged over about 0.1 eV.", "The formation energy is relative to hcp Y (ferromagnetic in r²SCAN, unlike the real metal; the moments lower that metal by about 40 meV per Y atom), fcc Rh and rhombohedral Sb.", "Our list of phases has no other structure of this formula, so none was compared."], "values": {"formation_energy_eV_per_atom": -0.985, "energy_above_hull_meV_per_atom": 39, "cohesive_energy_eV_per_atom": 5.32, "band_gap_eV": 0.0, "states_at_fermi_level_per_eV_per_atom": 0.39, "unenhanced_sommerfeld_coefficient_mJ_per_K2_per_mol_of_atoms": 0.93, "density_g_per_cm3": 7.95, "volume_Å3_per_atom": 21.11, "magnetic_order": "none", "formation_energy_with_spin_orbit_eV_per_atom": -0.981, "band_gap_with_spin_orbit_eV": 0.0, "states_at_fermi_level_with_spin_orbit_per_eV_per_atom": 0.39, "dimensions_of_bonding": 3, "is_polar": false, "nearest_neighbours_Å": {"Rh–Rh": 2.65, "Rh–Sb": 2.7, "Y–Rh": 2.91}, "neighbours": {"Y": "6 Rh (2 at 2.91 and 4 at 3.07 Å), 4 Sb (2 at 3.30 and 2 at 3.35 Å) and 1 Y at 3.37 Å", "Rh": "2 Rh at 2.65 and 3.14 Å, 2 Sb at 2.70 Å and 6 Y (2 at 2.91 and 4 at 3.07 Å)", "Sb": "4 Rh at 2.70 Å and 8 Y (4 at 3.30 and 4 at 3.35 Å) [distorted icosahedron]"}, "lowest_mixture_of_other_formulas": [{"formula": "YRh2", "space_group": "Fd-3m", "share_of_atoms": 0.6, "formation_energy_eV_per_atom": -0.774, "structure_is_from": "the Materials Project"}, {"formula": "YSb", "space_group": "Fm-3m", "share_of_atoms": 0.4, "formation_energy_eV_per_atom": -1.399, "structure_is_from": "the Materials Project"}], "energy_above_that_mixture_meV_per_atom": 39}, "structure": {"cell": {"a": 4.402, "b": 5.793, "c": 8.275}, "sites": [["Y", "4i", 0, 0, 0.2966], ["Rh", "4g", 0, 0.271, 0], ["Sb", "2b", 0, 0.5, 0.5]], "relaxed_in": "r²SCAN", "before_relaxation": {"source": "a calculated one from the Alexandria database", "space_group": "Immm", "cell": {"a": 4.426, "b": 5.829, "c": 8.332}, "sites": [["Y", "4i", 0, 0, 0.2973], ["Rh", "4g", 0, 0.2709, 0], ["Sb", "2b", 0, 0.5, 0.5]]}}, "notes_on_the_results": {"notes": ["No lower state came from starting with parallel spins."]}, "run_times": {"relaxation_and_ground_state": ["The learned potential PET-MAD, first guess at the structure, which DFT may not use (5 atoms): 13 s on 4 vCPUs (AMD EPYC).", "r²SCAN single point, 5 runs (5 atoms): from 6 s (96 k-points, spin-polarised) to 12 s (360 k-points, spin-polarised, light settings) on 4 vCPUs (AMD EPYC), summing to 45 s.", "r²SCAN relaxation (5 atoms, 432 k-points, 6 steps): 14 s on 4 vCPUs (AMD EPYC).", "r²SCAN single point with band energies (5 atoms, 576 k-points, bands at 348 k-points): 8 s on 16 vCPUs (AMD EPYC).", "r²SCAN single point with density of states (5 atoms, 256 k-points, 2,048-point k-mesh for the density of states): 13 s on 4 vCPUs (AMD EPYC).", "r²SCAN+SOC single point with density of states (5 atoms, 256 k-points, 2,048-point k-mesh for the density of states): 18 s on 16 vCPUs (AMD EPYC).", "Together these used 13 vCPU-minutes."]}}